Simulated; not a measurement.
{"molecule": "TeOBr", "what": "The cross section and rate for the ionisation of bromooxotellurium by electrons, with its polarisability, in the gas", "formula": "BrOTe", "about": "Each species is calculated as one molecule in vacuum, in its lowest form found. Molecules are chosen to fill series, and some have never been made.", "series": ["The ions of MOBr, in the gas", "The ions of Te(O)X, in the gas", "The ions of TeOₙBr, in the gas", "The ions of TeOBrₙ, in the gas"], "method": {"structure": "The lowest form found of the neutral, a doublet, from starts that the learned potential OrbMol-v2 proposed. It was relaxed in ωB97X-D3(BJ), in PySCF.", "cross_section": "The binary-encounter-Bethe (BEB) model of Kim and Rudd (Phys. Rev. A 50, 3954), a formula with no fitted constant, on the binding and kinetic energies of Hartree–Fock orbitals from PySCF 2.15.1. Those are in def2-TZVP. The level with the largest share (81%) of the orbital that ωB97X-D3(BJ)'s ion lacks is moved to ωB97M-V's vertical ionisation energy, as is any that lies above that, and the others keep Hartree–Fock's energies, which are often too deep. The rates depend strongly on those levels, so they're rougher than the peak. It's the total over all the ions that a collision gives, but leaves out excitation followed by autoionisation. Orbitals of like energies are listed together. Atoms beyond Ne have that basis uncontracted, and SBKJC core potentials, after Huo and Kim (Chem. Phys. Lett. 319, 576). Ionisation from those cores is left out.", "on_G₀W₀'s_levels": "The same sum, on ωB97X-D3(BJ)'s orbitals in that basis, with their binding energies from PySCF's G₀W₀ (density-fitted, by analytic continuation), and with no level moved. Each estimates a band of the photoelectron spectrum, without spin–orbit coupling, though beyond about 20 eV a real band often breaks up into satellites. Levels that DFT puts deeper than 40 eV only keep DFT's energies, and are marked so. A level's make-up is Löwdin's, in the free atoms' orbitals. Each spin has levels of its own, which only roughly stand for the ion's multiplets.", "dipole_and_polarisability": "ωB97M-V without its VV10 term, in PySCF, with all electrons in x2c-TZVPPall and diffuse functions. The polarisability is the electronic part alone, from the dipole in small static fields."}, "checks_against_measurements": ["On 13 measured peak cross sections of main-group molecules (etchants, CO2 and halides of Si, Ga, Ge and Sn), BEB on Hartree–Fock's levels is off by a mean of 1.54 Å² (20.6%), and it misses the limits that were set beforehand (20% in values, 50% in their differences, and 85% of those with the right sign). Its mean signed error is -9.8%, and its largest is 3.71 Å². Its differences between related molecules are 38% off, and 10 of the 11 that are clearly not zero have the right sign. On those 13, BEB on G₀W₀'s levels is off by 22.7%, and misses the limits too. On 7 more (alcohols, oxides of nitrogen and C2H2), which are too few to judge, the two are off by 12.5% and 20.6%, or 16.1% and 19.5% with a rough value for SiMe4.", "The rates, and the cross sections away from the peak, aren't checked.", "On 240 measured photoelectron bands up to 20 eV, of 50 small closed-shell molecules with no metal (matched in order), G₀W₀ is off by a mean of 0.24 eV (1.6%) and at most 1.0 eV, which passes the limit of 3% that was set beforehand. On 58 measured first bands of closed shells, many with heavy atoms, G₀W₀ is off by a mean of 0.15 eV (1.3%) and at most 0.5 eV, which passes the limit of 3% that was set beforehand. Radicals' aren't checked.", "On 16 measured polarisabilities (of hydrides, halides, three metallocenes and OsO4), ωB97M-V is off by a mean of 0.31 Å³ (3.6%), which passes the limit of 6% that was set beforehand, as do its trends. It had no case like this one, so this counts as unchecked."], "vertical_ionisation_energy_eV": {"ωB97M-V": 9.16, "PBE0-D3(BJ)": 9.11, "r²SCAN-D4": 8.99, "B2GP-PLYP-D3(BJ)": 8.77, "CCSD(T)": 8.82}, "Hartree–Fock_orbitals_[binding_eV,kinetic_eV,electrons]": [[9.3, 18.7, 1, "moved to the ionisation energy"], [9.9, 21.2, 1], [11.6, 22.9, 1], [11.8, 19.7, 1], [12.0, 28.1, 1], [12.3, 25.0, 1], [12.5, 16.8, 2], [14.5, 43.3, 1], [15.2, 40.5, 1], [15.6, 49.3, 1], [16.0, 48.4, 1], [17.8, 61.9, 1], [21.2, 26.5, 1], [22.2, 24.7, 1], [28.6, 13.5, 2], [34.2, 65.9, 1], [37.4, 75.5, 1], [560.8, 794.7, 2]], "BEB_cross_section_Å²": {"10 eV": 0.0999, "12 eV": 0.527, "15 eV": 1.92, "20 eV": 4.19, "30 eV": 7.05, "50 eV": 9.13, "70 eV": 9.39, "100 eV": 8.93, "200 eV": 6.86, "500 eV": 3.93, "1000 eV": 2.36}, "its_peak": {"eV": 66, "Å²": 9.4}, "BEB_rate_coefficient_for_Maxwellian_electrons_m³_per_s": {"kT = 2 eV": {"value": 3.2e-16, "with_the_methods'_highest_and_lowest_ionisation_energies": [3.2e-16, 3.6e-16]}, "kT = 3 eV": {"value": 2.5e-15, "with_the_methods'_highest_and_lowest_ionisation_energies": [2.5e-15, 2.7e-15]}, "kT = 5 eV": {"value": 1.5e-14, "with_the_methods'_highest_and_lowest_ionisation_energies": [1.5e-14, 1.6e-14]}, "kT = 10 eV": {"value": 7.3e-14, "with_the_methods'_highest_and_lowest_ionisation_energies": [7.3e-14, 7.4e-14]}}, "on_G₀W₀'s_levels": {"G₀W₀_levels_[binding_eV,kinetic_eV,electrons,make-up]": [[9.0, 27.8, 1, "61% Te 5p, 21% O 2p"], [10.6, 45.6, 1, "61% O 2p, 27% Br 4p"], [10.7, 31.8, 1, "52% Br 4p, 38% O 2p"], [11.0, 46.0, 1, "61% O 2p, 29% Br 4p"], [11.2, 23.8, 2, "83% Br 4p"], [11.6, 27.0, 1, "75% Br 4p, 20% O 2p"], [12.0, 23.1, 1, "43% Br 4p, 32% Te 5p"], [12.8, 37.9, 1, "48% O 2p, 26% Te 5p"], [13.1, 39.9, 2, "55% O 2p, 31% Te 5p"], [13.5, 29.9, 1, "36% Br 4p, 31% O 2p"], [13.7, 31.8, 1, "34% O 2p, 33% Br 4p"], [19.1, 25.4, 1, "58% Te 5s"], [19.9, 24.3, 1, "60% Te 5s"], [24.7, 15.2, 2, "84% Br 4s"], [28.5, 64.1, 1, "71% O 2s"], [29.4, 67.0, 1, "73% O 2s"], [523.1, 794.0, 2, "100% O 1s", "DFT's"]], "BEB_cross_section_Å²": {"10 eV": 0.0908, "12 eV": 0.582, "15 eV": 2.2, "20 eV": 4.7, "30 eV": 7.87, "50 eV": 10.2, "70 eV": 10.5, "100 eV": 9.99, "200 eV": 7.69, "500 eV": 4.4, "1000 eV": 2.64}, "its_peak": {"eV": 66, "Å²": 10.5}, "BEB_rate_coefficient_for_Maxwellian_electrons_m³_per_s": {"kT = 2 eV": 3.5e-16, "kT = 3 eV": 2.8e-15, "kT = 5 eV": 1.7e-14, "kT = 10 eV": 8.1e-14}, "agreement": "Its first level, at 9.02 eV, is 2% below ωB97M-V's vertical ionisation energy without its spin–orbit shift. Its peak is 12% above that on Hartree–Fock's levels, and its rate at kT = 3 eV is 11% above theirs."}, "in_ωB97M-V": {"dipole_moment_D": 3.2, "mean_polarisability_Å³": 9.61}, "atoms_in_ωB97X-D3(BJ)_Å": "Te 0.000 0.000 0.000; O -1.298 -0.712 -1.010; Br -1.009 2.066 0.911", "run_times": ["ωB97X-D3(BJ) relaxations of a neutral species, with its vibrations, and its single points in four functionals and with spin–orbit coupling, and its ions at that structure, its Hartree–Fock orbitals and its dipole in small fields, in PySCF (3 atoms): 374 s on 4 vCPUs (AMD EPYC).", "ωB97X-D3(BJ) single points of a neutral and its cation, with the neutral's Hartree–Fock orbitals and G0W0 levels, in PySCF (3 atoms): 36 s on 4 vCPUs (AMD EPYC)."]}